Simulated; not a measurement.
{"formula": "Sc7Rh2Bi2", "space_group": "Imm2", "property": "Bader charges", "method": {"name": "r²SCAN, with Bader's analysis of the density", "program": "our DFT code", "known_error": "In our tests on over 100 crystals, our DFT code's and VASP's mean charges of an element differed by 0.01 e in the median, and by about 0.3 e at most, in perchlorates, where our DFT code's match a calculation with all the electrons."}, "notes": ["Sites are numbered by element in the order of the structure's list, and are given only where an element's atoms differ by 0.05 e or more.", "A Bader charge is not an oxidation state: in a salt it's usually smaller, and in an alloy it also counts how the atoms share the space.", "Our own script averages the atoms' charges, and gives any maximum of the density on a bond between two like atoms of a non-metal or metalloid to those atoms.", "Electrons between the atoms, as in an electride, count as an atom's unless the density has a maximum there.", "The values leave out spin–orbit coupling.", "The remaining notes are on the crystal's structure and ground state.", "r²SCAN can give a metal moments that are too large, or that the real one lacks, and can choose the wrong order."], "values": {"mean_charges_e": {"Sc": 1.37, "Rh": -3.08, "Bi": -1.73}, "charges_of_unlike_sites_e": {"Sc1": 1.19, "Sc2": 1.43, "Sc3": 1.35, "Sc4": 1.42, "Bi1": -1.62, "Bi2": -1.83}, "mean_basin_volumes_Å3": {"Sc": 13.9, "Rh": 37.3, "Bi": 39.8}}, "structure": {"cell": {"a": 3.583, "b": 15.276, "c": 9.189}, "sites": [["Sc", "2a", 0, 0, 0], ["Sc", "4d", 0, 0.1339, 0.4299], ["Sc", "4d", 0, 0.3177, 0.6356], ["Sc", "4d", 0, 0.3446, 0.2755], ["Rh", "4d", 0, 0.2384, 0.947], ["Bi", "2a", 0, 0, 0.6728], ["Bi", "2b", 0, 0.5, 0.768]], "relaxed_in": "r²SCAN", "starting_structure": "a calculated one from the Alexandria database"}, "ground_state": {"method": "r²SCAN", "program": "our DFT code", "energy_above_hull_meV_per_atom": 87, "magnetic_order": "antiferromagnetic"}, "run_times": {"this_property": ["Our DFT code, r²SCAN single point with Bader charges (22 atoms, 216 k-points, spin-polarised): 4.7 min on 16 vCPUs (AMD EPYC)."]}}